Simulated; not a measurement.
{"formula": "NbOCl3", "space_group": "P4_2/mnm", "property": "electric field gradients and quadrupole couplings", "method": {"name": "r²SCAN+rVV10", "program": "dft", "known_error": "In our tests on 74 crystals, 83 quadrupole couplings of various elements lay typically 10% from the measured ones, and within 25% four times in five, though small ones can be far off."}, "notes": ["The gradients are for atoms at rest. Vzz is the tensor's principal value of largest size. A coupling is the size of eQVzz/h, for the isotope's tabulated quadrupole moment Q (Stone, IAEA, INDC(NDS)-0833, 2021). A site's number counts its element's sites in the structure's order.", "The remaining notes are on the crystal's structure and ground state.", "A measured crystal that otherwise matches it is reported with a distortion to a lower symmetry, which the calculated one lacks.", "The gap of a halide in r²SCAN+rVV10 is typically 25 to 35% too narrow, by our tests."], "caution": "The crystal's structure or ground state is in some doubt; see the notes after the results.", "values": {"sites": {"Nb": {"Vzz_1e21_V_per_m2": -23.7, "asymmetry": 0.16, "isotope": "93Nb", "quadrupole_coupling_size_MHz": 183, "highest_NQR_line_MHz": 30.5}, "O": {"Vzz_1e21_V_per_m2": -0.67, "asymmetry": 0.45, "isotope": "17O", "quadrupole_coupling_size_MHz": 0.412, "highest_NQR_line_MHz": 0.119}, "Cl1": {"Vzz_1e21_V_per_m2": -11.7, "asymmetry": 0.27, "Vzz_axis": "along c", "isotope": "35Cl", "quadrupole_coupling_size_MHz": 23.2, "highest_NQR_line_MHz": 11.7}, "Cl2": {"Vzz_1e21_V_per_m2": 6.66, "asymmetry": 0.8, "Vzz_axis": "at right angles to c (towards a neighbouring Nb)", "isotope": "35Cl", "quadrupole_coupling_size_MHz": 13.2, "highest_NQR_line_MHz": 7.25}}}, "structure": {"cell": {"a": 10.909, "c": 3.789}, "sites": [["Nb", "4f", 0.1273, 0.1273, 0], ["O", "4g", 0.3879, 0.6121, 0], ["Cl", "4g", 0.1069, 0.8931, 0], ["Cl", "8i", 0.108, 0.3352, 0]], "relaxed_in": "r²SCAN+rVV10", "starting_structure": "a calculated one from the Materials Project"}, "ground_state": {"method": "r²SCAN+rVV10", "program": "dft", "energy_above_hull_meV_per_atom": 5, "magnetic_order": "none"}, "notes_on_the_results": {"notes": ["By Löwdin's projections, Cl1's p orbital along the axis of Vzz holds 1.91 electrons, and the two across it 1.74 each on average; Cl2's p orbital along the axis of Vzz holds 1.67 electrons, and the two across it 1.79 each on average. These counts move charge from anions to cations, so they compare only between sites with like neighbours, and to about 0.03 electron. In our tests an imbalance of under 0.2 electron followed the gradient poorly.", "The remaining notes are on the crystal's structure and ground state.", "The crystal lies 5 meV per atom above another structure of this formula, a measured one (COD 1535257) in space group P-42_1m."]}, "run_times": {"this_property": ["r²SCAN+rVV10 single point with electric field gradients (20 atoms, 80 k-points): 25 s on 4 vCPUs (AMD EPYC).", "r²SCAN+rVV10 single point (20 atoms, 80 k-points): 35 s on 4 vCPUs (AMD EPYC).", "Together these used 4.0 vCPU-minutes."]}}